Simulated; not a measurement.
{"formula": "Sc5ON4", "space_group": "Immm", "property": "plasma frequency and Fermi velocity", "method": {"name": "r²SCAN", "program": "The DFT code and BoltzTraP2 26.3.1", "known_error": "In our tests on 28 metals, its plasma frequencies missed the measured ones by 13% in the median and were mostly too high, most of all in the magnets Fe and FeSn, at 1.7 and 2.6 times the measured."}, "notes": ["BoltzTraP2 interpolated the bands from 312 irreducible k-points. The sums over the Fermi surface are at 300 K, without spin–orbit coupling. The plasma frequency is Drude's, unscreened. All electrons are taken to have one mean free path λ, which isn't calculated. Correlations that make electrons heavier are left out."], "structure": {"cell": {"a": 3.17, "b": 4.479, "c": 15.878}, "sites": [["Sc", "2a", 0, 0, 0], ["Sc", "4i", 0, 0, 0.1998], ["Sc", "4i", 0, 0, 0.3954], ["O", "2d", 0.5, 0, 0.5], ["N", "4j", 0.5, 0, 0.098], ["N", "4j", 0.5, 0, 0.3019]], "relaxed_in": "r²SCAN", "starting_structure": "a calculated one from the Alexandria database"}, "values": {"plasma_frequency_eV": 4.13, "rms_fermi_velocity_1e5_m_per_s": 7.2, "resistivity_times_mean_free_path_1e-16_ohm_m2": 21.2, "lowest_plasma_frequency_eV": 3.61, "highest_plasma_frequency_eV": 4.54, "resistivity_times_mean_free_path_along_best_axis_1e-16_ohm_m2": 17.7, "resistivity_times_mean_free_path_along_worst_axis_1e-16_ohm_m2": 27.6}, "ground_state": {"method": "r²SCAN", "program": "dft", "energy_above_hull_meV_per_atom": 4, "magnetic_order": "none"}, "notes_on_the_results": {"notes": ["The plasma frequency is 4.54 eV along b, 4.18 along a and 3.61 along c, with a root mean square of 4.13. On their own k-mesh, these sums have 0.14 states per eV and atom at the Fermi level.", "The resistivity times λ is 17.7 × 10⁻¹⁶ Ω m² along b, 20.6 along a and 27.6 along c, with a harmonic mean of 21.2."]}, "run_times": {"this_property": ["r²SCAN single point with band energies (10 atoms, 400 k-points, bands at 128 k-points): 17 s on 4 vCPUs (AMD EPYC).", "r²SCAN single point with band energies, 2 runs (10 atoms, 400 k-points): 8 s (bands at 312 k-points) and 12 s (bands at 320 k-points) on 16 vCPUs (AMD EPYC).", "BoltzTraP2, band interpolation and Boltzmann transport, 2 runs (10 atoms, 4 bands): 7 s (128 irreducible k-points) and 8 s (312 irreducible k-points) on 4 vCPUs (AMD EPYC).", "Together these used 7.5 vCPU-minutes."]}}